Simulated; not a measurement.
{"formula": "K3Na2TiF9", "space_group": "P-3m1", "property": "spin–orbit splittings at the band edges", "method": {"name": "r²SCAN with spin–orbit coupling", "program": "dft", "known_error": "In our tests on 11 semiconductors with no atom heavier than tellurium, r²SCAN's split-off energies were typically 5% under the measured ones (in Carrier and Wei, arXiv:cond-mat/0403409), while its gaps are usually too narrow, and its spin splittings have had only one test against measurement (Sakano et al., arXiv:1205.3005)."}, "notes": ["The bands, and so the gap, were made self-consistent with spin–orbit coupling, with no atom moved.", "The crystal has an inversion, which with time reversal keeps every level twofold, so no band's spins are split.", "The remaining notes are on the crystal's structure and ground state.", "The gap of a halide in r²SCAN is typically 25 to 35% too narrow, by our tests."], "structure": {"cell": {"a": 5.962, "c": 7.417}, "sites": [["K", "1a", 0, 0, 0], ["K", "2d", "1/3", "2/3", 0.2572], ["Na", "2d", "1/3", "2/3", 0.8253], ["Ti", "1b", 0, 0, 0.5], ["F", "3e", 0.5, 0, 0], ["F", "6i", 0.148, 0.852, 0.6459]], "relaxed_in": "r²SCAN", "starting_structure": "a calculated one from the Alexandria database"}, "values": {"r²SCAN_gap_without_the_coupling_eV": 3.0, "r²SCAN_gap_with_the_coupling_eV": 2.98, "valence_top_at": "Γ", "conduction_bottom_at": "Γ", "valence_spin_splitting_meV": 0, "valence_spin_splitting_coefficient_α_eV_Å": 0, "conduction_spin_splitting_meV": 0, "conduction_spin_splitting_coefficient_α_eV_Å": 0}, "ground_state": {"method": "r²SCAN", "program": "dft", "energy_above_hull_meV_per_atom": 34, "magnetic_order": "none"}, "notes_on_the_results": {"notes": ["Without the coupling, the valence edge at Γ has three levels within 70 meV. With it, the second pair of levels there lies 33 meV lower than the first, and the third 86 meV lower. The closest fit to one threefold level has a split-off energy of 39 meV. That doesn't count as a value, since the fit misses one of the levels by 9.2 meV.", "Without the coupling, the conduction edge at Γ has three levels within 33 meV. With it, the second pair of levels there lies 27 meV higher than the first, and the third 57 meV higher. The closest fit to one threefold level has a split-off energy of 37 meV, with the reverse of the coupling's sign in p orbitals. That doesn't count as a value, since unrelated levels can fit so small an energy by chance."]}, "run_times": {"this_property": ["r²SCAN+SOC single point with band energies (15 atoms, 48 k-points, with a search for the band edges over many further k-points): 5 s on 16 vCPUs (AMD EPYC)."]}}